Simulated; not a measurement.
{"formula": "CuHg(SeO3)2", "space_group": "P2_1/c", "property": "relaxed structure and ground state", "method": {"name": "r²SCAN+rVV10", "program": "dft", "spin_orbit_shift_from": {"band gap": "r²SCAN+rVV10+SOC", "formation energy": "r²SCAN+rVV10+SOC"}, "in_general": "The crystal is relaxed with density functional theory in a plane-wave PAW code, using r²SCAN+rVV10, with spin. That is r²SCAN, a meta-GGA functional, with the nonlocal rVV10 term for dispersion forces. DFT starts from a learned potential's guess (PET-MAD or PET-OMat) where that lies near the starting structure, and from the starting structure too where the guess goes far. A few collinear magnetic orders are tried wherever a moment survives, and the relaxation keeps the starting symmetry unless such an order lowers it. All this is at 0 K, for perfectly ordered crystals, without zero-point energy, spin–orbit coupling or a Hubbard U.", "caveats": ["r²SCAN binds monovalent Cu in oxides too weakly against divalent Cu and the metal, by about 0.1 eV for each Cu atom in our test against measurement. So it makes Cu₂O unstable against CuO and Cu, though the real one is stable."]}, "notes": ["r²SCAN binds monovalent Cu in oxides too weakly against divalent Cu and the metal, by about 0.1 eV for each Cu atom in our test against measurement. So it makes Cu₂O unstable against CuO and Cu, though the real one is stable."], "structure": {"cell": {"a": 7.541, "b": 10.281, "c": 7.411, "beta": 94.38}, "sites": [["Cu", "4e", 0.1829, 0.0836, 0.4784], ["Hg", "4e", 0.241, 0.0593, 0.0111], ["Se", "4e", 0.0712, 0.7209, 0.7473], ["Se", "4e", 0.4476, 0.6079, 0.1872], ["O", "4e", 0.0416, 0.6199, 0.9246], ["O", "4e", 0.0497, 0.6144, 0.5687], ["O", "4e", 0.1349, 0.2079, 0.2805], ["O", "4e", 0.2874, 0.0105, 0.7049], ["O", "4e", 0.369, 0.0125, 0.3415], ["O", "4e", 0.4893, 0.641, 0.4115]], "relaxed_in": "r²SCAN+rVV10", "starting_structure": "a measured one from the Crystallography Open Database", "before_relaxation": {"space_group": "P2_1/c", "cell": {"a": 7.583, "b": 10.367, "c": 7.413, "beta": 95.01}, "sites": [["Cu", "4e", 0.1831, 0.082, 0.4806], ["Hg", "4e", 0.2398, 0.055, 0.0091], ["Se", "4e", 0.0682, 0.7185, 0.7444], ["Se", "4e", 0.4515, 0.6086, 0.1905], ["O", "4e", 0.0391, 0.6163, 0.9184], ["O", "4e", 0.0493, 0.6152, 0.5646], ["O", "4e", 0.1355, 0.2121, 0.2869], ["O", "4e", 0.293, 0.0078, 0.7077], ["O", "4e", 0.3685, 0.0153, 0.3411], ["O", "4e", 0.4971, 0.6423, 0.4134]]}}, "values": {"volume_Å3_per_atom": 14.32, "density_g_per_cm3": 6.01, "formation_energy_eV_per_atom": -0.787, "cohesive_energy_eV_per_atom": 3.52, "band_gap_eV": 1.71, "least_direct_gap_eV": 1.71, "formation_energy_with_spin_orbit_eV_per_atom": -0.781, "band_gap_with_spin_orbit_eV": 1.7, "magnetic_order": "antiferromagnetic", "net_spin_moment_μB_per_formula_unit": 0.0, "largest_atomic_spin_moment_μB": 0.68}, "measured": ["Measured at an unlisted temperature: a = 7.583 Å, b = 10.367 Å, c = 7.413 Å and β = 95.01° (Cao et al., Dalton Transactions, 2015; COD 7035128). The relaxed volume is 1.3% smaller. In the measured cell, the relaxed fractional coordinates put every atom within 0.07 Å of its measured place."], "notes_on_the_results": {"notes": ["Relaxed CuHg(SeO₃)₂: space group P2_1/c, 40 atoms in the primitive cell, 14.32 Å³ per atom, 6.01 g/cm³", "Neighbours: Cu has 5 O (4 at 1.93 to 1.96 and 1 at 2.37 Å). Hg has 6 O at 2.23 to 2.68 Å [1 more O at 2.92 Å]. Se1 and Se2 have 3 O at 1.70 to 1.73 Å [SeO₃ trigonal pyramid]. O1 has 1 Se at 1.70 Å and 2 Cu at 1.93 and 2.37 Å. O2 has 1 Se at 1.72 Å and 2 Hg at 2.30 and 2.36 Å. O3 and O5 have 1 Se at 1.72 Å, 1 Cu at 1.94 to 1.96 Å (Se–O–Cu 118 to 119°) and 1 Hg at 2.61 to 2.68 Å. O4 has 1 Se at 1.73 Å, 1 Cu at 1.95 Å (Se–O–Cu 116°) and 1 Hg at 2.38 Å. O6 has 1 Se at 1.70 Å and 1 Hg at 2.23 Å (Se–O–Hg 106°). The shortest Cu–Cu distance is 3.29 Å, Cu–Hg 3.53 Å and Hg–Hg 3.83 Å.", "Formation energy: −0.787 eV per atom, from fcc Cu (space group Fm-3m), solid Hg (space group R-3m), trigonal Se (space group P3_121) and O₂ molecules.", "Magnetism: antiferromagnetic, with no net moment. Spins are parallel out to 5.04 Å, and opposed in all of the Cu–Cu pairs at 5.07 Å and in none at 6.64 Å. The spins form (100) layers 2.8 to 4.8 Å apart, two up and two down. The moments within atomic spheres, whose radii are about 0.4 of each atom's shortest bond and so grow with it, are Cu ±0.68, O1 ±0.07, O3 ±0.07, O4 ±0.05, O5 ±0.07 μB.", "This is the lowest state found from 14 collinear starts. On the structure relaxed from parallel spins, rougher runs with fewer k-points give the states these energies in meV per Cu, by the share of Cu–Cu pairs that are opposed: this order (none at 3.29 Å, none at 5.04 Å and all at 5.07 Å), −1.7; all at 3.29 Å, none at 5.04 Å and all at 5.07 Å, −0.3; parallel, 0; none at 3.29 Å, half at 5.04 Å and all at 5.07 Å, +0.1. With the full k-points, and relaxed only where that promised a gain, this state lies 1.7 meV per Cu below parallel spins. Relaxing this order promised next to no gain, so its structure is the one to which the parallel start relaxed. The list leaves out further states, from +0.7 up.", "Band gap (r²SCAN+rVV10): 1.71 eV, direct. That is in the zone of the magnetic cell, which is twice as large as the crystal's primitive cell and folds its bands.", "Band gap in r²SCAN+rVV10, with spin–orbit coupling: 1.70 eV, against 1.71 eV without it.", "Spin moments in μB with the coupling (and without it, on the same k-mesh), given without their signs, and started from the ground state's own along c: Cu 0.68 (0.68). Orbital moments aren't counted.", "In r²SCAN+rVV10 the coupling raises the formation energy by 0.006 eV per atom, to −0.781."]}, "run_times": {"this_calculation": ["The learned potential PET-MAD, first guess at the structure, which DFT may not use (40 atoms): 31 s on 4 vCPUs (AMD EPYC).", "r²SCAN+rVV10 single point, 19 runs (spin-polarised): from 13 s (40 atoms, 12 k-points, light settings) to 86 s (40 atoms, 72 k-points) on 16 vCPUs, summing to 8.8 min.", "r²SCAN+rVV10 single point (40 atoms, 12 k-points, light settings): 17 s on 4 vCPUs (AMD EPYC).", "r²SCAN+rVV10 relaxation (40 atoms, 16 k-points, spin-polarised, 8 steps): 37 s on 16 vCPUs (AMD EPYC).", "r²SCAN+rVV10 single point with band energies, 2 runs (80 atoms, 36 k-points, spin-polarised): 2.5 min (bands at 34 k-points) and 4.0 min (bands at 20 k-points) on 16 vCPUs.", "r²SCAN+rVV10+SOC single point with band energies (80 atoms, 6 k-points, bands at 11 k-points): 79 min on 16 vCPUs (Intel Xeon).", "Together these used 25 vCPU-hours."]}}